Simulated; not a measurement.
{"formula": "MgAg8Ga4", "space_group": "C2/m", "property": "plasma frequency and Fermi velocity", "method": {"name": "r²SCAN", "program": "The DFT code and BoltzTraP2 26.3.1", "known_error": "In our tests on 28 metals, its plasma frequencies missed the measured ones by 13% in the median and were mostly too high, most of all in the magnets Fe and FeSn, at 1.7 and 2.6 times the measured."}, "notes": ["BoltzTraP2 interpolated the bands from 5408 irreducible k-points. The sums over the Fermi surface are at 300 K, without spin–orbit coupling. The plasma frequency is Drude's, unscreened. All electrons are taken to have one mean free path λ, which isn't calculated. Correlations that make electrons heavier are left out."], "structure": {"cell": {"a": 8.965, "b": 4.126, "c": 11.954, "beta": 91.38}, "sites": [["Mg", "2a", 0, 0, 0], ["Ag", "4i", 0.0666, 0, 0.7699], ["Ag", "4i", 0.2402, 0, 0.3124], ["Ag", "4i", 0.3095, 0, 0.0776], ["Ag", "4i", 0.4515, 0, 0.6135], ["Ga", "4i", 0.1478, 0, 0.5399], ["Ga", "4i", 0.3761, 0, 0.8422]], "relaxed_in": "r²SCAN", "starting_structure": "a calculated one from the Alexandria database"}, "values": {"plasma_frequency_eV": 6.16, "rms_fermi_velocity_1e5_m_per_s": 9.62, "resistivity_times_mean_free_path_1e-16_ohm_m2": 13.4, "lowest_plasma_frequency_eV": 5.91, "highest_plasma_frequency_eV": 6.3, "resistivity_times_mean_free_path_along_best_axis_1e-16_ohm_m2": 12.8, "resistivity_times_mean_free_path_along_worst_axis_1e-16_ohm_m2": 14.1}, "ground_state": {"method": "r²SCAN", "program": "dft", "energy_above_hull_meV_per_atom": 38, "magnetic_order": "none"}, "notes_on_the_results": {"notes": ["The plasma frequency is 6.30 eV along b, 6.24 at 19° from the normal to the ab plane and 5.91 at 19° from a, with a root mean square of 6.16. On their own k-mesh, these sums have 0.27 states per eV and atom at the Fermi level.", "The resistivity times λ is 12.8 × 10⁻¹⁶ Ω m² along b, 13.4 at 16° from [101] and 14.1 along [10−1], with a harmonic mean of 13.4."]}, "run_times": {"this_property": ["r²SCAN single point with band energies, 17 runs (13 atoms, 225 k-points): from 14 s (bands at 102 k-points) to 45 s (bands at 772 k-points) on 16 vCPUs (AMD EPYC), summing to 8.9 min.", "BoltzTraP2, band interpolation and Boltzmann transport, 4 runs (13 atoms, 7 bands): from 10 s (102 irreducible k-points) to 30 s (2,017 irreducible k-points) on 4 vCPUs (Intel Xeon), summing to 74 s.", "BoltzTraP2, band interpolation and Boltzmann transport (13 atoms, 7 bands, 5,408 irreducible k-points): 85 s on 32 vCPUs (Intel Xeon).", "Together these used 3.2 vCPU-hours."]}}